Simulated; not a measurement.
{"formula": "LiCr3Cl8", "space_group": "R-3m", "property": "magnetic moments under pressure", "method": {"name": "r²SCAN+U+rVV10 (U = 1 eV on Cr), from cells of slightly less and more volume with the shape and atoms relaxed, at 0 K", "program": "dft", "known_error": "In our tests of r²SCAN on three strongly magnetic metals, the net moment's fall with pressure was within 12% of the measured one in two of them, but three times too small in YFe₂, and in 29 crystals whose d ln m/d ln V was 1 or more, another meta-GGA found no magnetic order in half, and typically differed by a factor of two in the rest."}, "notes": ["Its molecules, chains or layers are only weakly bound to one another, so the modulus, and any slope per GPa, is rough.", "The remaining notes are on the crystal's structure and ground state.", "r²SCAN+U+rVV10 can choose the wrong magnetic order, or give one to a crystal that really has none."], "caution": "Some of these results are doubtful; see the notes after them.", "values": {"log_moment_slope_with_log_volume": 0.02, "hydrostatic_bulk_modulus_GPa": 21.2}, "structure": {"cell": {"a": 7.146, "c": 17.271}, "sites": [["Li", "3a", 0, 0, 0], ["Cr", "9e", 0.5, 0, 0], ["Cl", "6c", 0, 0, 0.2462], ["Cl", "18h", 0.1596, 0.8404, 0.591]], "relaxed_in": "r²SCAN+U+rVV10 (U = 1 eV on Cr)", "starting_structure": "a calculated one from the Alexandria database"}, "ground_state": {"method": "r²SCAN+U+rVV10", "program": "dft", "energy_above_hull_meV_per_atom": 25, "magnetic_order": "ferromagnetic", "kind_of_order_is_decided_in_this_method": false}, "notes_on_the_results": {"notes": ["With 2% less and more volume (steps of 0.02 in ln V), and the shape and atoms relaxed, in the same magnetic order, the pressure changes by +0.47 and −0.38 GPa, which is a bulk modulus of 21.2 GPa. Each 1% of volume changes a by 0.18% and c by 0.64%.", "The integral of the spin density's size, which is 0.97 μB per atom, changes by −0.05% when squeezed and by +0.04% when stretched, so d ln m/d ln V is 0.02. The net moment doesn't change.", "A small strain leads to a lower energy, so the structure may be unstable, and these results are for it with its symmetry kept.", "The remaining notes are on the crystal's structure and ground state.", "The magnetic order is undecided, since the lowest states are too close to rank with confidence.", "The ground state's Fermi level lies about 0.3 eV below a gap of about 0.5 eV, with 1 hole between them for every 12 atoms.", "The crystal comes out as a metal with its U, which suits insulators: a U favours moments, and an order of charges or orbitals that would open a gap can be missed."]}, "run_times": {"this_property": ["r²SCAN+U+rVV10 relaxation in a fixed cell, 5 runs (12 atoms, 7×7×7 k-mesh, spin-polarised): from 18 s (1 step) to 38 s (4 steps) on 16 vCPUs (Intel Xeon), summing to 2.7 min."]}}